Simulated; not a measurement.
{"formula": "LiInS2", "space_group": "Pna2_1", "property": "the gap and the moments in HISS, a hybrid with two range separations", "method": {"name": "a middle-range hybrid, starting from the crystal as relaxed in r²SCAN", "program": "dft", "run_in": "HISS", "in_general": "HISS has exact exchange only at middle range (Lucero et al., 2012). Spin–orbit coupling and zero-point motion are left out. Allowing for those, in our tests it usually beat HSE06 in main-group semiconductors above 1.5 eV (tetrahedral ones mostly within 0.3), copper and silver halides, and wide-gap ionic crystals, though there it stays too narrow. Narrower gaps were too wide, and transition-metal oxides' by up to 3 eV. The DFT code gives the levels and the moments, and our own scripts find the band edges among them.", "caveats": ["The authors of HISS fitted its three parameters partly to the band gaps of a small set of solids, and this crystal may have been among them."]}, "notes": ["The DFT code calculated the crystal as relaxed in r²SCAN, with no atom moved, in HISS, which has exact exchange only at middle range, on PBE: at most 36%, where two electrons are 0.8 Å apart, and none where they meet or are far apart."], "values": {"band_gap_by_HISS_in_eV": 3.81, "excess_of_the_least_direct_gap_over_the_band_gap_by_HISS_in_eV": 0}, "structure": {"cell": {"a": 6.934, "b": 8.095, "c": 6.527}, "sites": [["Li", "4a", 0.0852, 0.1242, 0], ["In", "4a", 0.0812, 0.6256, 0.0019], ["S", "4a", 0.081, 0.6279, 0.3818], ["S", "4a", 0.083, 0.1231, 0.3751]], "relaxed_in": "r²SCAN", "starting_structure": "a measured one from the Crystallography Open Database"}, "notes_on_the_results": {"notes": ["Band gap (HISS): 3.81 eV, direct, at Γ. r²SCAN's own gap is 2.76 eV, and direct."]}, "run_times": {"this_calculation": ["HISS single point with band energies (16 atoms, 36 k-points, bands at 4 k-points): 2.7 min on 16 vCPUs (AMD EPYC)."]}}